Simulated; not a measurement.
{"formula": "Y3Cu3Zn", "space_group": "C2/m", "property": "relaxed structure and formation energy", "method": {"name": "r²SCAN", "program": "dft", "known_error": "On alloys and other crystals with few anions or none in our tests, it missed measured formation enthalpies by 0.05 eV per atom and volumes by 1.5% on average. Its competing phases and elements may have used any of our builds. Put on one zero, their energies agreed within 0.13 meV per atom in nine of ten, but about one magnetic run in fifty ended in another state."}, "notes": ["A learned potential took the relaxation's first steps, and DFT finished it. No distortion of lower symmetry was looked for, except any that an order of spins or orbitals brings, so the crystal may be unstable against one.", "The hull is built from a list of measured and predicted phases of these elements, in the same method. Most of those were relaxed by a learned potential and then loosely by DFT, which in a few left the potential's cell as it was.", "In our tests the cohesive energies of 22 transition metals missed by 0.4 eV per atom on average, and a compound carries its elements' errors in proportion.", "The states at the Fermi level are averaged over about 0.1 eV.", "A label such as Y1 counts that element's sites, in the structure's order.", "The formation energy is relative to hcp Y (ferromagnetic in r²SCAN, unlike the real metal; the moments lower that metal by about 40 meV per Y atom), fcc Cu and hcp Zn.", "Our list of phases has no other structure of this formula, so none was compared."], "caution": "Some of these results are doubtful; see the notes after them.", "values": {"formation_energy_eV_per_atom": -0.255, "energy_above_hull_meV_per_atom": 33, "cohesive_energy_eV_per_atom": 3.9, "band_gap_eV": 0.0, "states_at_fermi_level_per_eV_per_atom": 0.85, "unenhanced_sommerfeld_coefficient_mJ_per_K2_per_mol_of_atoms": 2.0, "density_g_per_cm3": 6.05, "volume_Å3_per_atom": 20.48, "magnetic_order": "ferromagnetic", "kind_of_order_is_decided_in_this_method": false, "net_moment_μB_per_formula_unit": 0.22, "dimensions_of_bonding": 3, "is_polar": false, "nearest_neighbours_Å": {"Cu–Zn": 2.44, "Cu–Cu": 2.49, "Y–Zn": 2.93, "Y–Cu": 2.95}, "neighbours": {"Y1": "4 Zn (2 at 2.93, 1 at 2.99 and 1 at 3.14 Å), 7 Cu at 2.96 to 3.16 Å and 4 Y (1 at 3.50, 1 at 3.58 and 2 at 3.69 Å)", "Y2": "7 Cu at 2.95 to 3.08 Å and 6 Y at 3.57 to 3.69 Å", "Y3": "6 Cu at 2.95 to 3.07 Å, 2 Zn at 3.16 Å and 6 Y at 3.57 to 3.69 Å", "Cu1": "3 Zn (2 at 2.44 and 1 at 2.72 Å), 1 Cu at 2.53 Å and 6 Y (2 at 2.96, 3 at 3.04 and 1 at 3.16 Å)", "Cu2": "2 Cu at 2.49 and 2.51 Å (117° apart) and 7 Y at 2.95 to 3.08 Å", "Cu3": "1 Cu at 2.51 Å, 1 Zn at 2.56 Å (Cu–Cu–Zn 118°) and 7 Y (1 at 2.95, 2 at 2.96 and 4 at 3.07 Å)", "Zn": "4 Cu (2 at 2.44, 1 at 2.56 and 1 at 2.72 Å) and 6 Y at 2.93 to 3.16 Å"}, "shortest_distances_of_other_pairs_Å": {"Zn–Zn": 3.61}, "lowest_mixture_of_other_formulas": [{"formula": "YCu", "space_group": "Pnma", "share_of_atoms": 0.571, "formation_energy_eV_per_atom": -0.242, "structure_is_from": "the Materials Project"}, {"formula": "YCu2", "space_group": "Imma", "share_of_atoms": 0.214, "formation_energy_eV_per_atom": -0.244, "structure_is_from": "the Materials Project"}, {"formula": "YZn2", "space_group": "Imma", "share_of_atoms": 0.214, "formation_energy_eV_per_atom": -0.453, "structure_is_by_analogy": true}], "energy_above_that_mixture_meV_per_atom": 33}, "structure": {"cell": {"a": 10.103, "b": 4.163, "c": 14.417, "beta": 108.97}, "sites": [["Y", "4i", 0.0385, 0, 0.39], ["Y", "4i", 0.106, 0, 0.9216], ["Y", "4i", 0.2503, 0, 0.2334], ["Cu", "4i", 0.3694, 0, 0.4564], ["Cu", "4i", 0.3993, 0, 0.922], ["Cu", "4i", 0.4571, 0, 0.7657], ["Zn", "4i", 0.2544, 0, 0.603]], "relaxed_in": "r²SCAN", "before_relaxation": {"source": "a calculated one from the Alexandria database", "space_group": "C2/m", "cell": {"a": 10.249, "b": 4.168, "c": 14.443, "beta": 108.98}, "sites": [["Y", "4i", 0.0373, 0, 0.3892], ["Y", "4i", 0.1063, 0, 0.9223], ["Y", "4i", 0.248, 0, 0.2321], ["Cu", "4i", 0.3706, 0, 0.4558], ["Cu", "4i", 0.3969, 0, 0.9225], ["Cu", "4i", 0.4621, 0, 0.767], ["Zn", "4i", 0.2556, 0, 0.6046]]}}, "notes_on_the_results": {"notes": ["Its moments are too faint for the states to be ranked, so the kind of order isn't decided.", "DFT often gives a metal weak moments that the real one lacks, so this one's may not be real."]}, "run_times": {"relaxation_and_ground_state": ["The learned potential PET-MAD, first guess at the structure, which DFT may not use (14 atoms): 15 s on 4 vCPUs (Intel Xeon).", "r²SCAN single point, 2 runs (14 atoms): 11 s (120 k-points, light settings) and 39 s (36 k-points, spin-polarised) on 4 vCPUs (AMD EPYC).", "r²SCAN single point, 8 runs (14 atoms, spin-polarised): from 16 s (120 k-points, light settings) to 1.8 min (400 k-points) on 16 vCPUs (AMD EPYC), summing to 4.8 min.", "r²SCAN relaxation (14 atoms, 144 k-points, spin-polarised, 9 steps): 99 s on 16 vCPUs (AMD EPYC).", "r²SCAN single point with band energies (14 atoms, 400 k-points, bands at 253 k-points, spin-polarised): 2.5 min on 16 vCPUs (AMD EPYC).", "Together these used 2.5 vCPU-hours."]}}